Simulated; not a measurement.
{"formula": "BaIr", "space_group": "P6_3/mmc", "property": "electric field gradients and quadrupole couplings", "method": {"name": "r²SCAN", "program": "dft", "known_error": "These runs use's own PAW data, which differ from the ground state's."}, "notes": ["The gradients are for atoms at rest. Vzz is the tensor's principal value of largest size. A coupling is the size of eQVzz/h, for the isotope's tabulated quadrupole moment Q (Stone, IAEA, INDC(NDS)-0833, 2021).", "Spin–orbit coupling is left out, which can move the gradients at and beside Ir. In our tests it moved some heavy elements' by next to nothing, and Bi's in Bi₂Se₃ by over half."], "caution": "Some of these results are doubtful; see the notes after them.", "values": {"sites": {"Ba": {"Vzz_1e21_V_per_m2": 10.1, "asymmetry": 0.0, "isotope": "137Ba", "quadrupole_coupling_size_MHz": 57.4, "highest_NQR_line_MHz": 28.7}, "Ir": {"Vzz_1e21_V_per_m2": 13.1, "asymmetry": 0.0, "Vzz_axis": "along c (towards a neighbouring Ir)", "isotope": "191Ir", "quadrupole_coupling_size_MHz": 258, "highest_NQR_line_MHz": 129}}}, "structure": {"cell": {"a": 5.371, "c": 4.854}, "sites": [["Ba", "2c", "1/3", "2/3", 0.25], ["Ir", "2a", 0, 0, 0]], "relaxed_in": "r²SCAN", "starting_structure": "a calculated one from the Alexandria database"}, "ground_state": {"method": "r²SCAN", "program": "dft", "energy_above_hull_meV_per_atom": 7, "magnetic_order": "none"}, "notes_on_the_results": {"notes": ["By Löwdin's projections in the DFT code, Ir's d orbitals hold 8.05 electrons, and dxy + dx²−y² − (dxz + dyz)/2 − dz² is +0.55, with z along the axis of Vzz. These counts move charge from anions to cations, so they compare only between sites with like neighbours, and to about 0.03 electron. A positive imbalance makes Vzz more positive, but uneven p orbitals, which aren't counted, often outweigh it.", "The gradient at Ir is less sure than the known error says.", "At Ba, a coarser mesh of k-points may change the gradient by up to a quarter, or by 0.04 × 10²¹ V/m² where it is small."]}, "run_times": {"this_property": ["r²SCAN single point with electric field gradients (4 atoms, 10,143 k-points): 1.7 min on 4 vCPUs (Intel Xeon).", "r²SCAN single point with electric field gradients on a coarser k-mesh as a check (4 atoms, 3,825 k-points): 44 s on 4 vCPUs (Intel Xeon).", "r²SCAN single point (4 atoms, 2,058 k-points): 16 s on 4 vCPUs (AMD EPYC).", "Together these used 11 vCPU-minutes."]}}